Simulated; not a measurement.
{"formula": "Ba3MgTa2O9", "space_group": "P-3m1", "property": "band gap under pressure", "method": {"name": "r²SCAN, from cells of slightly less and more volume with the shape and atoms relaxed, at 0 K", "program": "dft", "known_error": "In our tests of r²SCAN on nine mostly stiff crystals without moments, the gap's dE/d ln V was on average 1.0 eV from the measured one and its dE/dP 7 meV per GPa, though a soft crystal's error per GPa can be many times that."}, "notes": ["The slopes leave out spin–orbit coupling, which can change them.", "The remaining notes are on the crystal's structure and ground state.", "In a wide-gap oxide of Ti, V, Nb, Ta, Mo or W, the gap in r²SCAN is typically 0 to 15% below the measured edge of absorption, by our tests."], "caution": "Some of these results are doubtful; see the notes after them.", "values": {"gap_slope_with_pressure_meV_per_GPa": 6.3, "gap_slope_with_log_volume_eV": -0.92, "least_direct_gap_slope_with_log_volume_eV": 0.08, "hydrostatic_bulk_modulus_GPa": 146}, "structure": {"cell": {"a": 5.781, "c": 7.102}, "sites": [["Ba", "1a", 0, 0, 0], ["Ba", "2d", "1/3", "2/3", 0.3363], ["Mg", "1b", 0, 0, 0.5], ["Ta", "2d", "1/3", "2/3", 0.823], ["O", "3e", 0.5, 0, 0], ["O", "6i", 0.1719, 0.8281, 0.6752]], "relaxed_in": "r²SCAN", "starting_structure": "a measured one from the Crystallography Open Database"}, "ground_state": {"method": "r²SCAN", "program": "dft", "energy_above_hull_meV_per_atom": 0, "band_gap_eV": 3.89, "band_gap_with_spin_orbit_eV": 3.8, "magnetic_order": "none"}, "notes_on_the_results": {"notes": ["With 2% less and more volume (steps of 0.02 in ln V), and the shape and atoms relaxed, the pressure changes by +3.06 and −2.78 GPa, which is a bulk modulus of 146 GPa. Each 1% of volume changes a by 0.34% and c by 0.33%.", "The r²SCAN gap changes by +18 meV when squeezed and by −19 meV when stretched, so dE/d ln V is −0.92 eV and dE/dP is 6.3 meV per GPa.", "The least direct gap changes by −2 meV when squeezed and by +1 meV when stretched, so its dE/d ln V is 0.08 eV and its dE/dP is −0.6 meV per GPa.", "A slope of under 1 eV in the volume is within the method's error, so even its sign is unsure."]}, "run_times": {"this_property": ["r²SCAN relaxation in a fixed cell, 5 runs (15 atoms, 243 k-points): from 11 s (1 step) to 46 s (7 steps) on 16 vCPUs, summing to 2.0 min.", "r²SCAN single point with band energies, 3 runs (15 atoms, 4×4×4 k-mesh, bands at 36 k-points): 13 to 24 s each on 4 vCPUs, summing to 53 s.", "Together these used 36 vCPU-minutes."]}}